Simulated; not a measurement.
{"formula": "AgMgCo2F8", "space_group": "Amm2", "property": "refractive index and optical absorption", "method": {"name": "r²SCAN+U by independent particles, moved to HSE06's gap, without excitons, local fields, phonons or spin–orbit coupling", "program": "dft", "known_error": "We have no test on magnets, and in our tests on 54 other crystals with direct gaps over 1.2 eV, it missed the refractive index measured below the gap by 3% on average."}, "notes": ["In a magnet one shift for all transitions is crude, and those within an ion's own shell, which colour many such crystals, are missing.", "HSE06 can hold up moments and open a false gap in a compound that is really a metal, as many with one d electron or a mixed valence are.", "The onsets share the error of HSE06's gap. In our tests on 44 magnetic insulators of 3d metals, HSE06 missed the measured gap, mostly an edge of absorption, by 0.7 eV on average, and was usually too wide.", "The remaining notes are on the crystal's structure and ground state.", "r²SCAN+U can choose the wrong magnetic order, or give one to a crystal that really has none.", "With a U, an order of the d orbitals can distort a crystal far more than it really does."], "caution": "Some of these results are doubtful; see the notes after them.", "structure": {"cell": {"a": 6.513, "b": 6.692, "c": 6.7}, "sites": [["Ag", "2a", 0, 0, 0], ["Mg", "2b", 0.5, 0, 0.0021], ["Co", "4c", 0.2604, 0, 0.5017], ["F", "4c", 0.2803, 0, 0.2069], ["F", "4c", 0.2802, 0, 0.7969], ["F", "4d", 0, 0.1843, 0.5061], ["F", "4e", 0.5, 0.201, 0.5]], "relaxed_in": "r²SCAN+U (U = 2.3 eV on Co)", "starting_structure": "a calculated one from the Alexandria database"}, "values": {"refractive_index_at_long_wavelengths": 2.28, "electronic_permittivity": 5.18, "refractive_index_at_589_nm": 1.29, "refractive_index_at_589_nm_by_polarisation": {"along a": 1.48, "along b": 0.9, "along c": 1.42}, "birefringence_at_long_wavelengths": 1.281, "birefringence_at_589_nm": 0.577, "abbe_number": null, "onset_of_direct_absorption_at_1_per_μm_eV": 0.88, "onset_above_band_gap_eV": 0.0, "onset_of_direct_absorption_at_10_per_μm_eV": 0.89, "direct_absorption_at_589_nm_per_μm": 4.9, "efficiency_of_an_ideal_solar_cell_0.5_μm_thick_by_direct_absorption_percent": 21.0}, "ground_state": {"method": "r²SCAN+U", "program": "dft", "energy_above_hull_meV_per_atom": 43, "magnetic_order": "antiferromagnetic"}, "notes_on_the_results": {"notes": ["Every transition is moved up by 0.31 eV, which makes the least direct gap 0.88 eV, as in HSE06. That is also its band gap.", "The transition across r²SCAN+U's least direct gap is weak: its Kane energy 2|p|²/m is 0.13 eV, as a mean over polarisations (0.00 along a, 0.39 along b and 0.00 along c). No transition at that point up to 3.0 eV higher has a mean Kane energy of 1 eV. But absorption is strong just above that gap, so the transition across the least direct gap doesn't describe the edge.", "The polarisations' onsets lie close together: their spread, from where one reaches 1 per μm to where all do, is 0.04 eV.", "Up to 8 eV, the mean ε₂, smoothed by 0.1 eV, has 5 peaks, of which the lowest in energy and the most prominent are 12 at 1.0 eV, 0.58 at 2.0 eV, 0.71 at 3.9 eV and 0.97 at 4.6 eV.", "Light of 589 nm lies above the direct gap, so the index there is the real part of a complex one, which we haven't tested and which can change fast with the wavelength. The mean index rises by 0.0214 from 656 to 486 nm, for an Abbe number of 13.4, which doesn't count, since the crystal absorbs at or near those wavelengths.", "Sunlight (AM1.5G) offers 52.1 mA/cm² above the band gap of 0.88 eV, of which a film 500 nm thick on a mirror, with no reflection at its front, absorbs 39.0. With only the radiative loss of a perfect absorber with that gap, a film's efficiency would be 21.0%.", "The remaining notes are on the crystal's structure and ground state.", "The crystal's structure is within 0.1 Å of space group Cmmm.", "The crystal's relaxation began in space group Cmmm with 12 atoms in the primitive cell, and didn't keep that symmetry.", "The crystal has moments on Ag, which has no U, and in our tests on such compounds the gap in r²SCAN+U was typically a third of HSE06's."]}, "run_times": {"this_property": ["HSE06 single point with band energies, 2 runs (24 atoms, 3×3×3 k-mesh, bands at 5 k-points, spin-polarised): 66 to 68 s each on 16 vCPUs (AMD EPYC).", "PBEsol+U single point, 2 runs (24 atoms, 16 k-points, spin-polarised): 10 to 14 s each on 4 vCPUs (AMD EPYC).", "PBEsol+U search for the lowest filling of the orbitals (24 atoms, 16 k-points, spin-polarised, light settings): 76 s on 4 vCPUs (AMD EPYC).", "r²SCAN+U single point with independent-particle optics (24 atoms, 384 k-points, 205 bands, k·p interpolation between the k-points, spin-polarised): 4.3 min on 16 vCPUs (AMD EPYC).", "r²SCAN+U single point with independent-particle optics (24 atoms, 384 k-points, 1 k-point for the optics, 51 empty bands, spin-polarised): 95 s on 16 vCPUs (AMD EPYC).", "Together these used 2.3 vCPU-hours."]}}